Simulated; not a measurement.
{"material": "amorphous SiO₂/largely crystalline HfO₂ with an oxide layer of 75% Sn and 25% Ti", "family": "dipole layers between amorphous silica and largely crystalline hafnia", "design": {"dopant": "Ti", "codopant": "Sn", "share": 75}, "added_cations_1e14_per_cm2": {"Sn": 5.44, "Ti": 1.81}, "method": "Learned potentials made this structure. NEP89 quenched the two films, and PET-MAD relaxed them, and then, with every mass set to 25 u, melted the middle of the stack at 5000 K, held it at 3200 K for 4.5 ps, cooled it to 1400 K in 9 ps and then to 100 K, and relaxed it. r²SCAN at 500 eV (PAW, Γ point, dipole correction) then relaxed it for up to 12 steps, towards 0.12 eV/Å. Atoms tagged 0 stayed where the potentials put them, and those tagged 2 moved as one body. The undoped stacks' and crystalline oxides' values were calculated beforehand in the DFT code, with the same PAW files. A threshold shift is the vacuum step of a blank, which is the same stack with a layer of HfO₂, less this stack's.", "check_against_measurements": "This method missed its check: for six elements, differences between mean shifts were 0.32 V off, where 0.25 was allowed and predicting no change gives 0.44. That supports a large change's direction, and not its size. The other quantities are unchecked. No measured shift was compared for Sn. Measured with Ti alone, in other stacks: about +0.25 V for 1 nm of its oxide (Maeng et al., Applied Physics Letters 96, 082905, 2010).", "limits": "There is no silicon channel, gate metal or fixed charge, and the layer was put at the interface by hand. The potentials have no explicit long-range electrostatics. PET-MAD's energies favour large dipoles more than r²SCAN's do, so it probably exaggerates differences between layers. The slab's free faces can set its gap. The melt's height is fixed by an assumed volume for each oxide, which the added thickness mostly repeats.", "note": "This is one small glass. Its step scatters from glass to glass by 0.6 to 1.2 V, depending on the layer, so only the mean of many is a prediction. A state's shares are as the DFT code divides it among the atoms, and another division would give other shares.", "zero_of_the_shifts": "The blank only adds HfO₂ to HfO₂, which should shift nothing, yet its vacuum step lies 0.26 ± 0.05 V from that of the stack with no layer, for an unknown cause. So the zero of these shifts is unsure by about that much, and those from the blank were mostly more negative than the measured ones. This layer's mean shift is negative from the blank and positive from the stack with no layer, so the calculation doesn't show which way it moves a threshold.", "threshold_shift_of_all_cells_V": {"mean": -0.177, "standard_error": 0.064, "cells": 120, "mean_from_the_stack_with_no_layer": 0.059}, "r2SCAN": {"vacuum_step_hafnia_less_silica_eV": -1.652, "slab_gap_eV": 2.514, "highest_filled_state_shares": {"Si": 0.0, "O": 0.95, "Hf": 0.04, "Sn": 0.01, "Ti": 0.0}, "lowest_empty_state_shares": {"Si": 0.02, "O": 0.54, "Hf": 0.02, "Sn": 0.35, "Ti": 0.07}, "threshold_shift_V": 0.036, "largest_force_left_eV_per_angstrom": 0.094, "dopants": {"Sn": {"effective_coordination_number": 4.51, "oxygen_bond_angstrom": 2.007, "share_of_its_oxygens_on_Si": 0.52, "share_of_its_oxygens_on_Hf": 0.24}, "Ti": {"effective_coordination_number": 4.11, "oxygen_bond_angstrom": 1.845, "share_of_its_oxygens_on_Si": 0.12, "share_of_its_oxygens_on_Hf": 0.38}}, "Si_O_Si_bridges": 42, "oxygens_on_one_Si": 12, "O_O_bonds": 0}, "structure_from_the_learned_potentials": {"cell_angstrom": [10.5, 10.5, 29.0], "elements": "Si O Si O O O O O O Si O O O O Si Si O Si O Si O O O O Si O Si Si O O Si O O Si Si Si O O O Si O Si O O O Si Si Si Si O O O O O O O O O O O Si Si O O Si O O Si O O O O Hf O O O O O O O O O O O Hf Hf Hf O Hf O O O O O Hf Hf O O Hf O Hf O O O Hf O O O O Hf Hf O O Hf O O O O Hf Hf O O Hf Hf O O Hf O O Hf O O O Hf Hf O O O Hf O Hf O Hf O O Sn O O Sn O O O O Sn O Sn O Sn O O O O Ti O Sn Ti O O", "tags": "111010101100101011100001100001100000100110101101111001101110001000011100111121222112111212221112212122221211222122212111211211122111122112212222111111111111111111111111", "positions_angstrom": [[6.108, 9.649, 10.646], [0.042, 0.831, 10.276], [2.731, 6.047, 12.331], [9.895, 1.526, 6.076], [8.808, 3.016, 14.307], [2.95, 8.216, 5.354], [4.432, 9.824, 16.464], [3.954, 6.67, 8.778], [2.213, 5.74, 13.871], [0.201, 0.296, 11.832], [7.539, 0.433, 5.307], [5.524, 9.154, 5.279], [2.91, 4.68, 11.508], [8.316, 4.594, 7.719], [9.113, 8.275, 12.966], [4.426, 3.384, 8.602], [3.457, 2.236, 12.451], [6.974, 5.315, 8.413], [1.953, 2.494, 10.324], [0.412, 2.685, 6.619], [1.203, 8.597, 7.265], [1.874, 0.763, 8.243], [1.94, 2.366, 6.202], [7.863, 4.608, 12.245], [8.324, 5.82, 11.256], [10.326, 4.081, 6.054], [7.068, 9.426, 5.749], [8.041, 10.284, 8.348], [0.317, 2.795, 8.248], [6.328, 6.729, 7.808], [10.387, 2.775, 13.892], [9.375, 7.399, 7.299], [2.1, 6.208, 6.848], [9.219, 7.242, 5.682], [4.06, 9.236, 6.008], [2.875, 1.327, 7.053], [1.669, 6.983, 11.527], [3.12, 4.274, 8.273], [8.546, 5.795, 5.357], [7.881, 4.284, 13.849], [6.464, 9.516, 12.209], [1.636, 7.568, 6.075], [10.384, 7.563, 13.673], [5.764, 4.244, 8.248], [6.382, 3.895, 14.348], [3.185, 3.152, 11.142], [8.265, 1.59, 6.184], [5.135, 7.715, 8.426], [0.586, 6.669, 10.344], [4.485, 3.06, 10.18], [7.436, 10.211, 9.846], [0.289, 7.352, 5.149], [3.415, 0.221, 6.009], [9.89, 5.717, 10.846], [5.683, 8.315, 9.825], [9.588, 9.929, 8.013], [7.4, 5.672, 9.939], [4.766, 0.103, 10.596], [9.629, 9.62, 12.196], [7.849, 1.303, 7.763], [10.303, 8.498, 8.062], [2.657, 5.803, 8.323], [1.378, 5.823, 9.256], [7.112, 9.356, 7.381], [8.732, 4.411, 6.175], [4.313, 8.902, 7.56], [8.168, 8.371, 5.148], [0.999, 1.714, 9.275], [1.701, 10.174, 12.008], [0.03, 8.024, 9.614], [4.19, 2.051, 7.699], [7.878, 3.098, 5.683], [4.111, 10.074, 18.432], [5.963, 3.136, 17.56], [0.746, 6.046, 20.085], [7.429, 5.417, 16.531], [0.733, 4.298, 23.852], [4.154, 6.027, 20.237], [4.234, 4.298, 23.852], [0.734, 9.547, 23.852], [9.486, 1.888, 21.842], [7.588, 3.23, 19.749], [2.299, 3.402, 17.715], [7.734, 9.546, 23.851], [7.912, 9.914, 18.338], [4.15, 4.767, 18.098], [5.992, 7.149, 19.825], [4.236, 9.546, 23.852], [2.489, 7.332, 19.711], [5.985, 9.864, 22.032], [5.983, 1.891, 21.842], [9.486, 9.863, 22.031], [4.51, 8.47, 19.535], [6.036, 0.429, 18.291], [0.632, 4.842, 18.189], [2.484, 8.396, 23.423], [4.231, 7.106, 23.79], [0.849, 2.562, 15.196], [9.485, 3.147, 23.424], [1.709, 0.167, 15.918], [4.235, 5.731, 22.322], [7.737, 4.297, 23.852], [7.737, 7.105, 23.792], [4.236, 1.857, 23.799], [9.53, 7.407, 19.746], [2.484, 4.616, 22.034], [2.411, 8.85, 18.251], [2.446, 0.934, 18.174], [9.485, 4.611, 22.03], [5.985, 3.146, 23.425], [9.485, 8.396, 23.423], [9.429, 6.084, 18.274], [0.735, 7.105, 23.796], [4.236, 0.484, 22.326], [2.479, 7.142, 21.838], [0.768, 8.566, 20.12], [0.735, 1.856, 23.798], [6.57, 0.846, 14.973], [7.821, 4.795, 18.355], [0.746, 9.966, 18.641], [2.486, 1.894, 21.844], [7.772, 0.738, 20.158], [9.453, 2.19, 19.652], [2.485, 3.148, 23.427], [0.762, 0.794, 20.189], [9.683, 8.777, 18.2], [2.453, 2.272, 19.722], [5.986, 4.614, 22.034], [5.986, 7.139, 21.84], [5.998, 1.991, 19.621], [7.608, 8.469, 19.705], [0.755, 3.33, 19.812], [9.458, 3.553, 18.078], [7.736, 0.481, 22.325], [0.734, 5.733, 22.322], [7.32, 8.698, 16.853], [5.873, 5.772, 18.424], [7.735, 1.855, 23.794], [0.736, 0.484, 22.325], [7.777, 5.96, 20.197], [7.737, 5.73, 22.323], [9.488, 7.139, 21.84], [5.985, 8.396, 23.422], [2.486, 9.868, 22.035], [10.49, 1.528, 12.864], [0.249, 5.765, 14.426], [8.092, 8.652, 14.243], [4.311, 5.094, 16.104], [3.53, 0.318, 12.081], [4.258, 3.269, 19.565], [0.248, 4.191, 13.2], [9.53, 0.767, 18.207], [4.19, 0.77, 20.163], [7.546, 7.13, 15.674], [2.725, 7.879, 15.399], [3.998, 6.494, 14.788], [5.743, 7.653, 14.834], [6.182, 9.586, 14.175], [4.145, 6.713, 12.77], [8.571, 5.731, 14.376], [4.128, 9.947, 13.76], [2.517, 5.956, 18.232], [2.173, 2.008, 16.326], [3.798, 2.122, 15.619], [5.758, 2.535, 15.662], [3.058, 9.611, 15.376], [8.261, 7.302, 11.957], [0.552, 5.352, 16.271]]}, "structure_after_r2SCAN": {"cell_angstrom": [10.5, 10.5, 29.0], "elements": "Si O Si O O O O O O Si O O O O Si Si O Si O Si O O O O Si O Si Si O O Si O O Si Si Si O O O Si O Si O O O Si Si Si Si O O O O O O O O O O O Si Si O O Si O O Si O O O O Hf O O O O O O O O O O O Hf Hf Hf O Hf O O O O O Hf Hf O O Hf O Hf O O O Hf O O O O Hf Hf O O Hf O O O O Hf Hf O O Hf Hf O O Hf O O Hf O O O Hf Hf O O O Hf O Hf O Hf O O Sn O O Sn O O O O Sn O Sn O Sn O O O O Ti O Sn Ti O O", "tags": "111010101100101011100001100001100000100110101101111001101110001000011100111121222112111212221112212122221211222122212111211211122111122112212222111111111111111111111111", "positions_angstrom": [[6.062, 9.673, 10.62], [-0.009, 0.875, 10.218], [2.725, 6.047, 12.221], [9.895, 1.526, 6.076], [8.701, 3.124, 14.186], [2.95, 8.216, 5.354], [4.335, 9.902, 16.263], [3.954, 6.67, 8.778], [2.181, 5.757, 13.751], [0.141, 0.364, 11.769], [7.539, 0.433, 5.307], [5.524, 9.154, 5.279], [2.875, 4.677, 11.409], [8.316, 4.594, 7.719], [9.036, 8.372, 12.831], [4.426, 3.384, 8.602], [3.472, 2.243, 12.432], [6.955, 5.334, 8.358], [1.979, 2.442, 10.32], [0.412, 2.685, 6.619], [1.203, 8.597, 7.265], [1.874, 0.763, 8.243], [1.94, 2.366, 6.202], [7.776, 4.699, 12.127], [8.272, 5.91, 11.168], [10.326, 4.081, 6.054], [7.068, 9.426, 5.749], [8.041, 10.284, 8.348], [0.317, 2.795, 8.248], [6.294, 6.734, 7.733], [10.269, 2.873, 13.762], [9.375, 7.399, 7.299], [2.1, 6.208, 6.848], [9.219, 7.242, 5.682], [4.06, 9.236, 6.008], [2.875, 1.327, 7.053], [1.669, 7.009, 11.456], [3.12, 4.274, 8.273], [8.546, 5.795, 5.357], [7.797, 4.405, 13.726], [6.339, 9.634, 12.208], [1.636, 7.568, 6.075], [10.332, 7.666, 13.5], [5.764, 4.244, 8.248], [6.279, 4.053, 14.193], [3.199, 3.147, 11.117], [8.265, 1.59, 6.184], [5.132, 7.716, 8.416], [0.568, 6.685, 10.302], [4.508, 3.054, 10.175], [7.404, 10.227, 9.836], [0.289, 7.352, 5.149], [3.415, 0.221, 6.009], [9.852, 5.778, 10.823], [5.693, 8.308, 9.814], [9.588, 9.929, 8.013], [7.37, 5.761, 9.853], [4.679, 0.077, 10.475], [9.539, 9.719, 12.088], [7.849, 1.303, 7.763], [10.303, 8.498, 8.062], [2.657, 5.803, 8.323], [1.35, 5.822, 9.223], [7.112, 9.356, 7.381], [8.732, 4.411, 6.175], [4.313, 8.902, 7.56], [8.168, 8.371, 5.148], [0.999, 1.718, 9.256], [1.637, 10.245, 11.979], [0.026, 8.054, 9.611], [4.19, 2.051, 7.699], [7.878, 3.098, 5.683], [3.988, 10.292, 18.204], [5.858, 3.336, 17.402], [0.602, 6.294, 19.835], [7.295, 5.562, 16.319], [0.594, 4.554, 23.592], [4.024, 6.255, 19.97], [4.096, 4.555, 23.593], [0.596, 9.804, 23.593], [9.348, 2.145, 21.583], [7.457, 3.465, 19.551], [2.161, 3.59, 17.524], [7.596, 9.803, 23.592], [7.778, 10.179, 18.042], [4.034, 4.992, 17.941], [5.854, 7.41, 19.575], [4.097, 9.803, 23.593], [2.349, 7.572, 19.449], [5.847, 10.12, 21.773], [5.844, 2.147, 21.584], [9.347, 10.12, 21.772], [4.35, 8.714, 19.334], [5.893, 0.657, 18.033], [0.502, 5.061, 17.985], [2.345, 8.653, 23.164], [4.093, 7.363, 23.53], [0.713, 2.689, 15.078], [9.347, 3.404, 23.166], [1.564, 0.269, 15.812], [4.096, 5.988, 22.063], [7.598, 4.554, 23.594], [7.598, 7.362, 23.533], [4.098, 2.113, 23.54], [9.381, 7.665, 19.477], [2.346, 4.872, 21.774], [2.287, 9.066, 17.984], [2.345, 1.145, 17.961], [9.347, 4.868, 21.77], [5.846, 3.403, 23.166], [9.347, 8.652, 23.164], [9.286, 6.325, 18.025], [0.596, 7.362, 23.537], [4.098, 0.741, 22.067], [2.34, 7.399, 21.579], [0.619, 8.809, 19.815], [0.597, 2.113, 23.539], [6.429, 1.043, 14.851], [7.686, 5.017, 18.164], [0.61, 10.198, 18.328], [2.348, 2.151, 21.585], [7.647, 0.966, 19.883], [9.325, 2.412, 19.408], [2.346, 3.405, 23.168], [0.621, 1.019, 19.908], [9.528, 9.019, 17.904], [2.309, 2.5, 19.492], [5.848, 4.871, 21.775], [5.847, 7.396, 21.581], [5.869, 2.222, 19.377], [7.453, 8.714, 19.382], [0.618, 3.567, 19.608], [9.326, 3.788, 17.876], [7.598, 0.738, 22.066], [0.596, 5.99, 22.063], [7.14, 8.971, 16.529], [5.747, 6.042, 18.168], [7.596, 2.112, 23.535], [0.598, 0.74, 22.066], [7.634, 6.223, 19.949], [7.598, 5.987, 22.064], [9.35, 7.396, 21.581], [5.846, 8.653, 23.163], [2.347, 10.124, 21.776], [10.401, 1.602, 12.782], [0.192, 5.865, 14.218], [8.032, 8.749, 14.106], [4.233, 5.148, 15.932], [3.484, 0.338, 11.977], [4.124, 3.497, 19.367], [0.16, 4.263, 13.044], [9.396, 1.017, 17.922], [4.065, 1.004, 19.917], [7.492, 7.28, 15.497], [2.64, 7.922, 15.228], [3.957, 6.568, 14.638], [5.664, 7.727, 14.692], [6.079, 9.715, 14.204], [4.142, 6.703, 12.636], [8.518, 5.839, 14.227], [4.027, 10.007, 13.683], [2.39, 6.174, 18.0], [2.054, 2.151, 16.177], [3.68, 2.248, 15.48], [5.61, 2.741, 15.504], [2.896, 9.671, 15.245], [8.18, 7.406, 11.825], [0.435, 5.542, 16.081]]}, "run_times": ["melt and quench of 2 cells with the learned potential PET-MAD, 64 runs (168 atoms): 2,033 to 5,583 s each on 4 vCPUs (AMD EPYC, Intel Xeon).", "r²SCAN relaxation, 127 runs (168 atoms): 109 to 1,089 s each on 16 vCPUs (AMD EPYC, Intel Xeon).", "HSE06 single point, 3 runs (168 atoms): 490 to 1,494 s each on 16 vCPUs (AMD EPYC, Intel Xeon)."]}